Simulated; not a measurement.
{"material": "amorphous SiO₂/largely crystalline HfO₂ with an oxide layer of 50% Lu and 50% Mg", "family": "dipole layers between amorphous silica and largely crystalline hafnia", "design": {"dopant": "Mg", "codopant": "Lu", "share": 50}, "added_cations_1e14_per_cm2": {"Lu": 3.63, "Mg": 3.63}, "method": "Learned potentials made this structure. NEP89 quenched the two films, and PET-MAD relaxed them, and then, with every mass set to 25 u, melted the middle of the stack at 5000 K, held it at 3200 K for 4.5 ps, cooled it to 1400 K in 9 ps and then to 100 K, and relaxed it. r²SCAN at 500 eV (PAW, Γ point, dipole correction) then relaxed it for up to 12 steps, towards 0.12 eV/Å. Atoms tagged 0 stayed where the potentials put them, and those tagged 2 moved as one body. The undoped stacks' and crystalline oxides' values were calculated beforehand in the DFT code, with the same PAW files. A threshold shift is the vacuum step of a blank, which is the same stack with a layer of HfO₂, less this stack's.", "check_against_measurements": "This method missed its check: for six elements, differences between mean shifts were 0.32 V off, where 0.25 was allowed and predicting no change gives 0.44. That supports a large change's direction, and not its size. The other quantities are unchecked. No measured shift was compared for Lu.", "limits": "There is no silicon channel, gate metal or fixed charge, and the layer was put at the interface by hand. The potentials have no explicit long-range electrostatics. PET-MAD's energies favour large dipoles more than r²SCAN's do, so it probably exaggerates differences between layers. The slab's free faces can set its gap. The melt's height is fixed by an assumed volume for each oxide, which the added thickness mostly repeats.", "note": "This is one small glass. Its step scatters from glass to glass by 0.6 to 1.2 V, depending on the layer, so only the mean of many is a prediction. A state's shares are as the DFT code divides it among the atoms, and another division would give other shares.", "zero_of_the_shifts": "The blank only adds HfO₂ to HfO₂, which should shift nothing, yet its vacuum step lies 0.26 ± 0.05 V from that of the stack with no layer, for an unknown cause. So the zero of these shifts is unsure by about that much, and those from the blank were mostly more negative than the measured ones.", "threshold_shift_of_all_cells_V": {"mean": -0.289, "standard_error": 0.077, "cells": 128, "mean_from_the_stack_with_no_layer": -0.025}, "r2SCAN": {"vacuum_step_hafnia_less_silica_eV": -1.181, "slab_gap_eV": 3.793, "highest_filled_state_shares": {"Si": 0.0, "O": 0.93, "Hf": 0.04, "Lu": 0.03, "Mg": 0.0}, "lowest_empty_state_shares": {"Si": 0.0, "O": 0.41, "Hf": 0.58, "Lu": 0.0, "Mg": 0.0}, "threshold_shift_V": -0.067, "largest_force_left_eV_per_angstrom": 0.219, "dopants": {"Lu": {"effective_coordination_number": 5.95, "oxygen_bond_angstrom": 2.204, "share_of_its_oxygens_on_Si": 0.29, "share_of_its_oxygens_on_Hf": 0.83}, "Mg": {"effective_coordination_number": 4.71, "oxygen_bond_angstrom": 2.069, "share_of_its_oxygens_on_Si": 0.44, "share_of_its_oxygens_on_Hf": 0.62}}, "Si_O_Si_bridges": 41, "oxygens_on_one_Si": 14, "O_O_bonds": 0}, "structure_from_the_learned_potentials": {"cell_angstrom": [10.5, 10.5, 28.0], "elements": "Si O O O O O O Si O Si O O Si O Si Si O O O O O O O Si O Si Si Si O Si O O Si O Si O O O Si Si O O O O O O Si Si O O O O O O Si Si O O O O O Si Si O O O O Si O Si O Si Hf O O Hf O O Hf Hf Hf O O Hf O O Hf O O O O O O Hf Hf O O Hf O O O O O O O O Hf O O Hf O O Hf Hf O O Hf O O O O O O Hf O Hf O O O Hf O O O Hf Hf Hf Hf O O O O O Hf Hf O Lu Lu Mg O O O O Lu Lu Mg O O Mg O O O Mg", "tags": "111010101010111010011001010101100011111010010110000111001101001101000001211112221112221121212212111211121112221221221211222121111212212121212222111111111111111111", "positions_angstrom": [[6.443, 4.325, 11.727], [2.223, 0.096, 10.911], [6.594, 5.295, 12.971], [4.388, 4.452, 6.161], [7.636, 8.59, 11.266], [7.135, 4.186, 6.094], [2.146, 2.122, 12.312], [8.097, 5.47, 6.47], [6.96, 0.401, 12.624], [2.338, 1.19, 5.906], [6.365, 1.24, 9.936], [5.652, 2.505, 7.539], [4.651, 7.511, 9.547], [7.384, 5.012, 10.582], [4.948, 1.054, 16.126], [0.326, 8.301, 8.531], [1.795, 4.299, 14.152], [5.387, 7.601, 8.139], [7.51, 8.94, 7.072], [5.421, 6.896, 10.934], [2.73, 8.326, 12.092], [2.685, 3.723, 7.874], [7.8, 0.941, 7.663], [9.898, 3.044, 10.026], [9.202, 10.196, 5.517], [6.207, 1.329, 11.553], [0.176, 9.542, 5.848], [10.175, 5.458, 11.886], [9.549, 5.746, 5.769], [3.128, 1.44, 11.258], [3.666, 2.111, 15.808], [5.148, 8.707, 5.877], [6.307, 1.23, 8.31], [0.181, 9.492, 7.462], [2.6, 9.001, 10.677], [4.947, 4.262, 11.073], [9.597, 8.314, 9.591], [1.16, 5.989, 12.184], [7.532, 4.517, 9.058], [5.132, 10.328, 6.133], [6.895, 2.791, 12.035], [1.743, 5.409, 5.933], [5.978, 4.854, 8.375], [2.225, 6.895, 14.526], [0.517, 6.892, 7.74], [3.336, 2.1, 9.789], [4.212, 5.711, 11.137], [0.481, 6.482, 6.166], [0.49, 7.967, 5.381], [2.345, 2.781, 5.448], [3.814, 0.568, 5.588], [3.523, 6.277, 9.761], [4.059, 8.953, 9.909], [9.695, 2.043, 11.272], [2.765, 4.144, 6.303], [6.256, 7.944, 6.808], [8.419, 3.127, 9.232], [3.61, 5.698, 12.621], [8.501, 5.274, 8.045], [4.612, 1.222, 11.871], [6.557, 0.323, 5.471], [7.849, 10.387, 6.401], [2.187, 5.723, 13.403], [1.593, 8.493, 9.52], [1.267, 0.123, 5.276], [0.744, 2.568, 9.241], [5.297, 0.058, 7.759], [2.272, 2.344, 8.619], [1.971, 1.234, 7.489], [5.749, 4.013, 6.985], [7.004, 6.656, 6.19], [9.232, 8.384, 11.181], [9.799, 2.257, 22.289], [2.636, 0.416, 19.155], [1.82, 10.238, 14.097], [6.524, 9.286, 18.457], [2.894, 8.563, 16.35], [3.401, 4.006, 22.715], [1.959, 7.505, 21.194], [4.55, 5.754, 22.282], [3.24, 3.91, 16.988], [8.475, 10.255, 15.142], [7.669, 5.841, 17.023], [9.797, 5.757, 22.297], [5.799, 5.755, 20.697], [5.841, 0.504, 22.663], [8.778, 5.622, 18.743], [6.37, 8.176, 16.615], [8.65, 7.508, 22.724], [6.493, 1.582, 16.121], [8.653, 0.513, 22.723], [6.986, 0.565, 19.16], [8.65, 4.005, 22.719], [4.548, 9.252, 22.287], [5.858, 6.507, 17.677], [0.549, 9.25, 20.712], [8.88, 2.092, 17.674], [0.34, 2.428, 18.396], [9.74, 4.509, 13.118], [0.592, 4.008, 22.662], [4.758, 8.038, 18.62], [4.862, 10.445, 14.911], [2.239, 3.274, 18.637], [3.077, 9.253, 20.9], [7.234, 7.376, 19.126], [10.155, 4.59, 10.522], [1.311, 7.152, 16.504], [8.328, 2.258, 20.9], [0.593, 0.507, 22.662], [7.214, 7.507, 21.19], [10.127, 6.334, 15.38], [3.401, 7.505, 22.714], [9.8, 9.256, 22.299], [10.305, 9.105, 18.509], [8.328, 9.259, 20.913], [3.073, 5.755, 20.898], [9.114, 1.558, 15.816], [0.556, 2.256, 20.706], [4.799, 3.034, 17.953], [1.693, 8.012, 18.616], [0.547, 5.76, 20.71], [3.08, 2.254, 20.905], [5.842, 4.012, 22.662], [3.253, 9.234, 18.185], [3.402, 0.503, 22.718], [10.471, 4.445, 15.174], [0.586, 2.543, 16.221], [5.471, 8.38, 13.378], [7.886, 8.03, 14.109], [7.215, 0.508, 21.195], [8.444, 9.291, 17.844], [8.326, 5.758, 20.909], [5.841, 7.501, 22.658], [6.907, 7.262, 12.56], [7.212, 4.008, 21.19], [6.704, 9.789, 14.248], [4.548, 2.255, 22.294], [9.958, 7.065, 17.965], [5.802, 2.261, 20.712], [10.049, 4.202, 18.627], [0.591, 7.507, 22.672], [5.802, 9.251, 20.705], [1.963, 4.005, 21.189], [1.964, 0.504, 21.191], [7.261, 4.264, 19.124], [3.346, 8.781, 14.112], [8.579, 7.738, 16.182], [8.924, 2.684, 12.992], [1.545, 5.115, 16.648], [4.791, 0.158, 17.533], [0.092, 8.804, 16.219], [4.349, 5.523, 16.91], [1.893, 1.771, 14.418], [6.834, 2.439, 18.204], [3.81, 1.922, 19.112], [8.731, 3.273, 15.002], [10.101, 9.378, 12.126], [0.454, 0.692, 11.977], [9.238, 6.803, 11.8], [10.245, 1.334, 13.914], [0.279, 0.422, 18.16], [10.365, 9.679, 14.269]]}, "structure_after_r2SCAN": {"cell_angstrom": [10.5, 10.5, 28.0], "elements": "Si O O O O O O Si O Si O O Si O Si Si O O O O O O O Si O Si Si Si O Si O O Si O Si O O O Si Si O O O O O O Si Si O O O O O O Si Si O O O O O Si Si O O O O Si O Si O Si Hf O O Hf O O Hf Hf Hf O O Hf O O Hf O O O O O O Hf Hf O O Hf O O O O O O O O Hf O O Hf O O Hf Hf O O Hf O O O O O O Hf O Hf O O O Hf O O O Hf Hf Hf Hf O O O O O Hf Hf O Lu Lu Mg O O O O Lu Lu Mg O O Mg O O O Mg", "tags": "111010101010111010011001010101100011111010010110000111001101001101000001211112221112221121212212111211121112221221221211222121111212212121212222111111111111111111", "positions_angstrom": [[6.37, 4.374, 11.72], [2.231, 0.147, 10.852], [6.494, 5.381, 12.94], [4.388, 4.452, 6.161], [7.528, 8.559, 11.086], [7.135, 4.186, 6.094], [2.08, 2.272, 12.144], [8.097, 5.47, 6.47], [6.887, 0.408, 12.587], [2.338, 1.19, 5.906], [6.348, 1.261, 9.93], [5.652, 2.505, 7.539], [4.594, 7.518, 9.509], [7.341, 5.021, 10.58], [4.662, 1.205, 15.845], [0.326, 8.301, 8.531], [1.745, 4.425, 14.267], [5.387, 7.601, 8.139], [7.51, 8.94, 7.072], [5.322, 6.907, 10.902], [2.676, 8.307, 11.957], [2.685, 3.723, 7.874], [7.8, 0.941, 7.663], [9.878, 3.045, 10.037], [9.202, 10.196, 5.517], [6.163, 1.371, 11.542], [0.176, 9.542, 5.848], [10.069, 5.462, 11.907], [9.549, 5.746, 5.769], [3.11, 1.509, 11.203], [3.476, 2.31, 15.525], [5.148, 8.707, 5.877], [6.307, 1.23, 8.31], [0.181, 9.492, 7.462], [2.602, 9.062, 10.592], [4.884, 4.291, 11.044], [9.575, 8.265, 9.536], [1.053, 5.997, 12.183], [7.527, 4.522, 9.063], [5.132, 10.328, 6.133], [6.824, 2.838, 12.037], [1.743, 5.409, 5.933], [5.978, 4.854, 8.375], [2.124, 7.044, 14.409], [0.517, 6.892, 7.74], [3.391, 2.1, 9.723], [4.111, 5.72, 11.1], [0.481, 6.482, 6.166], [0.49, 7.967, 5.381], [2.345, 2.781, 5.448], [3.814, 0.568, 5.588], [3.456, 6.291, 9.701], [4.055, 8.99, 9.836], [9.653, 2.05, 11.276], [2.765, 4.144, 6.303], [6.256, 7.944, 6.808], [8.408, 3.13, 9.222], [3.501, 5.695, 12.578], [8.501, 5.274, 8.045], [4.565, 1.28, 11.859], [6.557, 0.323, 5.471], [7.849, 10.387, 6.401], [2.09, 5.782, 13.388], [1.599, 8.556, 9.454], [1.267, 0.123, 5.276], [0.751, 2.569, 9.265], [5.297, 0.058, 7.759], [2.272, 2.344, 8.619], [1.971, 1.234, 7.489], [5.749, 4.013, 6.985], [7.004, 6.656, 6.19], [9.128, 8.362, 11.095], [9.529, 2.506, 21.902], [2.132, 0.698, 18.764], [1.676, 10.383, 13.719], [6.34, 9.533, 18.126], [2.694, 8.842, 16.143], [3.131, 4.255, 22.328], [1.689, 7.753, 20.807], [4.28, 6.003, 21.895], [3.009, 4.163, 16.61], [8.302, 10.314, 15.054], [7.442, 6.155, 16.641], [9.527, 6.005, 21.91], [5.529, 6.004, 20.31], [5.571, 0.753, 22.276], [8.545, 5.864, 18.314], [6.196, 8.585, 16.207], [8.379, 7.756, 22.337], [6.23, 1.592, 15.848], [8.383, 0.762, 22.336], [6.676, 0.822, 18.799], [8.38, 4.254, 22.332], [4.278, 9.5, 21.9], [5.604, 6.818, 17.189], [0.279, 9.498, 20.325], [8.658, 2.295, 17.566], [0.126, 2.7, 18.08], [9.637, 4.535, 13.155], [0.322, 4.257, 22.275], [4.565, 8.267, 18.217], [4.549, 10.572, 14.684], [1.976, 3.608, 18.394], [2.807, 9.502, 20.513], [6.986, 7.599, 18.722], [10.1, 4.587, 10.542], [1.166, 7.367, 16.292], [8.058, 2.506, 20.513], [0.323, 0.755, 22.275], [6.944, 7.755, 20.803], [10.001, 6.535, 15.242], [3.131, 7.753, 22.327], [9.53, 9.504, 21.912], [10.168, 9.416, 18.138], [8.057, 9.507, 20.526], [2.803, 6.004, 20.511], [9.153, 1.446, 15.81], [0.286, 2.504, 20.319], [4.528, 3.35, 17.646], [1.508, 8.225, 18.395], [0.277, 6.008, 20.323], [2.81, 2.502, 20.518], [5.572, 4.26, 22.275], [3.032, 9.485, 17.944], [3.132, 0.751, 22.331], [10.223, 4.577, 15.32], [0.653, 2.773, 16.054], [5.334, 8.459, 13.308], [7.804, 8.201, 13.904], [6.945, 0.756, 20.808], [8.283, 9.583, 17.622], [8.056, 6.006, 20.522], [5.571, 7.75, 22.271], [6.771, 7.352, 12.472], [6.942, 4.256, 20.803], [6.484, 9.88, 14.262], [4.278, 2.503, 21.907], [9.726, 7.398, 17.789], [5.532, 2.51, 20.325], [9.783, 4.528, 17.529], [0.321, 7.756, 22.285], [5.532, 9.499, 20.318], [1.693, 4.253, 20.802], [1.694, 0.752, 20.804], [7.116, 4.476, 18.749], [3.198, 8.924, 13.922], [8.466, 8.011, 15.909], [8.846, 2.7, 13.022], [1.452, 5.455, 16.609], [4.415, 0.469, 17.327], [-0.044, 9.036, 15.973], [4.215, 5.737, 16.395], [1.736, 1.938, 14.219], [6.574, 2.669, 17.808], [3.494, 2.15, 18.703], [8.674, 3.223, 15.035], [9.991, 9.402, 11.99], [0.445, 0.671, 11.876], [9.147, 6.813, 11.767], [10.121, 1.337, 13.881], [-0.016, 0.738, 17.404], [10.236, 9.747, 14.013]]}, "run_times": ["melt and quench of 2 cells with the learned potential PET-MAD, 64 runs (162 atoms): 2,270 to 4,951 s each on 4 vCPUs (AMD EPYC, Intel Xeon).", "r²SCAN relaxation, 128 runs (162 atoms): 87 to 965 s each on 16 vCPUs (AMD EPYC, Intel Xeon).", "HSE06 single point, 4 runs (162 atoms): 624 to 1,263 s each on 16 vCPUs (AMD EPYC, Intel Xeon)."]}